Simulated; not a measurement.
{"formula": "Ag7AsS6", "space_group": "P2_13", "property": "an insulator's quasiparticle gap, as photoemission measures it", "method": {"name": "G₀W₀, starting from the crystal as relaxed in r²SCAN", "program": "dft", "settings": {"start": "HSE06"}, "as_run": ["G₀W₀ from HSE06, by the DFT code, on the structure that r²SCAN relaxed in the DFT code, with the screening's full dependence on frequency and without spin–orbit coupling or phonons."], "by_quantity": ["band gap, least direct gap: G₀W₀ from HSE06"], "in_general": "One step of many-body perturbation theory corrects a starting functional's band edges for screened exchange and correlation. Excitons, phonons and spin–orbit coupling, which usually lower absorption edges, are left out. Started from r²SCAN it averaged 0.1 eV above 24 simple solids' measured gaps, and started from HSE06 0.3, scattering by 0.2. Those tests extrapolated the basis, where this calculation takes the DFT code's correction for it, and their errors needn't hold where compact d or f levels form a band edge. The DFT code calculates the quasiparticle levels. Our own scripts extrapolate them in k-points, apply the DFT code's correction for the incomplete basis, interpolate the corrections onto the crystal's denser bands, and for heavy atoms may estimate spin–orbit coupling from its effect in r²SCAN."}, "notes": ["G₀W₀ from HSE06, by the DFT code, on the structure that r²SCAN relaxed in the DFT code, with the screening's full dependence on frequency and without spin–orbit coupling or phonons."], "caution": "Some of these results are doubtful; see the notes after them.", "values": {"band_gap_by_G₀W₀_from_HSE06_in_eV": 1.92, "least_direct_gap_by_G₀W₀_from_HSE06_in_eV": 1.92, "excess_of_the_least_direct_gap_over_the_band_gap_by_G₀W₀_from_HSE06_in_eV": 0}, "structure": {"cell": {"a": 10.51}, "sites": [["Ag", "4a", 0.349, 0.349, 0.349], ["Ag", "12b", 0.0126, 0.2792, 0.0097], ["Ag", "12b", 0.0742, 0.8998, 0.7353], ["As", "4a", 0.7482, 0.7482, 0.7482], ["S", "4a", 0.217, 0.217, 0.217], ["S", "4a", 0.4819, 0.4819, 0.4819], ["S", "4a", 0.8691, 0.8691, 0.8691], ["S", "12b", 0.1294, 0.1219, 0.8631]], "relaxed_in": "r²SCAN", "starting_structure": "a measured one from the Crystallography Open Database"}, "notes_on_the_results": {"notes": ["Band gap by G₀W₀: 1.92 eV, direct, at Γ.", "In HSE06, G₀W₀'s two edge states lie 1.50 eV apart. With bare exact exchange in place of HSE06's exchange and correlation they would lie 7.5 eV apart, so screening takes back 5.5 eV. The quasiparticles' weights Z are 0.78 at the top and 0.80 at the bottom.", "Convergence: 8 k-points, with the screening and the empty bands cut off at 100 eV, give an unconverged 1.69 eV between the final edge states. Extrapolating the mesh, from 4 and 8 points, changes that by +0.01 eV. The DFT code's own correction for the incomplete basis, taken from two further runs on that finer mesh, one without it and one with it and with the program's own choice of bands and screening cutoff, changes those states' separation by +0.23 eV. The numerical error is about ±0.25 eV, mostly from the basis. That error's share from the basis isn't measured for this crystal, but is taken as 40% of the correction, and at least 0.25 eV.", "The compact d levels of Ag converge very slowly with the basis in GW, so where they form a band edge, the gap rests on the DFT code's correction for that basis, and may be off by a few tenths of an eV. Spin–orbit coupling narrows r²SCAN's gap by 0.06 eV."], "on_the_method": {"caveats": ["The compact d levels of Ag converge very slowly with the basis in GW, so where they form a band edge, the gap rests on the DFT code's correction for that basis, and may be off by a few tenths of an eV.", "The numerical error is about ±0.25 eV, mostly from the basis. That error's share from the basis isn't measured for this crystal, but is taken as 40% of the correction, and at least 0.25 eV."], "uncertainty_of_the_calculation": {"band gap": "0.25 eV"}}}, "run_times": {"this_calculation": ["G₀W₀@HSE06 quasiparticle energies with their ground state, 2 runs (56 atoms, 3,004 bands, 100 eV screening cutoff): 3.1 min (4 k-points) and 5.5 min (2×2×2 k-mesh) on 60 vCPUs (AMD EPYC).", "G₀W₀@HSE06 quasiparticle energies without the basis correction, with their ground state (56 atoms, 2×2×2 k-mesh, 3,004 bands, 100 eV screening cutoff): 11 min on 60 vCPUs (Intel Xeon).", "G₀W₀@HSE06 quasiparticle energies with the basis correction, with their ground state (56 atoms, 2×2×2 k-mesh, 1,838 bands, 100 eV screening cutoff): 94 s on 60 vCPUs (Intel Xeon).", "r²SCAN+SOC single point with band energies (56 atoms, 3×3×3 k-mesh, with a search for the band edges over many further k-points): 2.6 min on 16 vCPUs (AMD EPYC).", "Together these used 22 vCPU-hours."]}}